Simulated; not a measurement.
{"formula": "VTeS2", "space_group": "P2/m", "property": "magnetic ordering temperature, exchange couplings and magnons", "method": {"name": "r²SCAN linear response, with a classical Monte Carlo", "program": "The DFT code and UppASD 6.0.2"}, "notes": ["The spins are turned slightly, with all the electrons free to relax, and the energy is mapped on E = −Σ J e·e over pairs of unit vectors, so a positive J favours parallel spins.", "The model leaves out anisotropy, which can hold a collinear order against a small gain.", "The Curie–Weiss temperature is much rougher than an ordering temperature, and can have the wrong sign where couplings compete.", "A coupling's neighbours are the number of such pairs that an atom of its first site has, on average.", "An element's sites are numbered as they come in the structure.", "The values leave out spin–orbit coupling.", "The remaining notes are on the crystal's structure and ground state.", "Without a U, r²SCAN+rVV10 can turn an insulating sulfide or selenide with moments into a metal, as r²SCAN did GaV₄S₈ in our tests, though most such metals had no gap in HSE06 either.", "r²SCAN+rVV10 can give a metal moments that are too large, or that the real one lacks, and can choose the wrong order."], "caution": "Some of these results are doubtful; see the notes after them.", "values": {"curie_temperature_K": null, "mean_field_temperature_K": null, "curie_weiss_temperature_K": 151, "model_keeps_the_order": false, "magnon_bandwidth_meV": null, "mean_spins_with_what_they_induce_μB": {"V1": 0.8, "V2": 0.86}, "chief_couplings": [{"pair": "V1–V1", "distance_Å": 3.18, "neighbours": 2, "J_meV": 9.5}, {"pair": "V1–V1", "distance_Å": 5.61, "neighbours": 2, "J_meV": -3.2}, {"pair": "V1–V1", "distance_Å": 6.44, "neighbours": 4, "J_meV": -3.8}, {"pair": "V2–V2", "distance_Å": 3.18, "neighbours": 2, "J_meV": 12.8}, {"pair": "V2–V2", "distance_Å": 6.35, "neighbours": 2, "J_meV": -3.7}, {"pair": "V1–V2", "distance_Å": 3.22, "neighbours": 4, "J_meV": 5.9}, {"pair": "V1–V2", "distance_Å": 5.53, "neighbours": 4, "J_meV": -1.5}, {"pair": "V1–V2", "distance_Å": 16.01, "neighbours": 4, "J_meV": 0.16}]}, "structure": {"cell": {"a": 5.606, "b": 3.176, "c": 10.17, "beta": 99.29}, "sites": [["V", "1a", 0, 0, 0], ["V", "1e", 0.5, 0.5, 0], ["Te", "2m", 0.2485, 0, 0.5514], ["S", "2m", 0.3732, 0, 0.144], ["S", "2n", 0.1248, 0.5, 0.856]], "relaxed_in": "r²SCAN+rVV10", "starting_structure": "a calculated one from the Alexandria database"}, "ground_state": {"method": "r²SCAN+rVV10", "program": "dft", "energy_above_hull_meV_per_atom": 66, "magnetic_order": "ferromagnetic", "kind_of_order_is_decided_in_this_method": false}, "notes_on_the_results": {"notes": ["In this calculation it is a metal.", "All of one atom's couplings add up to: V1 +28.8, V2 +47.7 meV. The model fades them out between 12 and 24 Å, and each sum is of the faded ones, though the chief couplings are given whole. Couplings that aren't listed change these sums markedly.", "Cooled in UppASD, the model ends in a spiral or canted state, 4.0 meV per spin below this order. That gain is 17.4% of the cooled state's energy. In that state the V1–V2 pairs at 3.22 Å that are parallel in this order have a mean cosine of +0.43, and the V1–V1 pairs at 6.44 Å that are parallel in this order have a mean cosine of −0.63.", "In a classical Monte Carlo (UppASD) the cooled state orders at 136 K, against 213 K in mean field. Since that state isn't the collinear order that was calculated, neither of its temperatures is given as a value. Couplings from small turns may not hold so far from the calculated order, so they suggest only that turning some spins would lower it. In one direction its order has next to no stiffness, since its layers or chains are hardly coupled or since couplings cancel, and a lone layer or chain of such spins never quite orders. So the Monte Carlo's figure is only an estimate: the temperature at which the order spreads across the finite sample that was simulated, or across one of its layers. Whether and where the real crystal orders would depend on its anisotropy and on quantum fluctuations, which are left out.", "The response is on a k-mesh of 512 points, with a smearing of 0.1 eV.", "A metal's distant couplings converge slowly. In our test on 142 metals of up to 16 atoms, by the force theorem, a k-mesh 1.5 times as fine, with the couplings faded out by 36 Å, changed the mean-field temperature by a median 1%. It changed those stiffnesses and magnon speeds that we would give as values by a median 3%, and one in ten by over 14%, and it reversed the order's stability against small turns in 9 of the metals.", "The remaining notes are on the crystal's structure and ground state.", "The magnetic order is undecided, since the lowest states are too close to rank with confidence."]}, "run_times": {"this_property": ["r²SCAN single point (8 atoms, 84 k-points, spin-polarised, light settings): 12 s on 4 vCPUs (AMD EPYC).", "r²SCAN single point with exchange couplings (8 atoms, 512 k-points, spin-polarised): 17 min on 8 vCPUs (Intel Xeon).", "UppASD, classical Heisenberg Monte Carlo temperature scan with the model's ground state (2 spins and 674 couplings per cell, supercells of some thousands of spins): 11 min on 2 vCPUs (AMD EPYC).", "Together these used 2.6 vCPU-hours."]}}